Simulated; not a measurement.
{"formula": "BaLaCl4", "space_group": "C2/c", "property": "plasma frequency and Fermi velocity", "method": {"name": "r²SCAN+rVV10", "program": "The DFT code and BoltzTraP2 26.3.1", "known_error": "In our tests on 28 metals, its plasma frequencies missed the measured ones by 13% in the median and were mostly too high, most of all in the magnets Fe and FeSn, at 1.7 and 2.6 times the measured."}, "caution": "Some of these results are doubtful; see the notes after them.", "structure": {"cell": {"a": 9.337, "b": 13.278, "c": 6.838, "beta": 123.4}, "sites": [["Ba", "4e", 0, 0.1367, 0.25], ["La", "4e", 0, 0.5044, 0.25], ["Cl", "8f", 0.1139, 0.3266, 0.5762], ["Cl", "8f", 0.2032, 0.0604, 0.7714]], "relaxed_in": "r²SCAN+rVV10", "starting_structure": "a calculated one from the Open Quantum Materials Database"}, "values": {"plasma_frequency_eV": null, "rms_fermi_velocity_1e5_m_per_s": null, "resistivity_times_mean_free_path_1e-16_ohm_m2": null}, "ground_state": {"method": "r²SCAN+rVV10", "program": "dft", "energy_above_hull_meV_per_atom": 24, "magnetic_order": "none"}, "notes_on_the_results": {"notes": ["The sums over the Fermi surface are at 300 K, without spin–orbit coupling. The plasma frequency is Drude's, unscreened. All electrons are taken to have one mean free path λ, which isn't calculated. Correlations that make electrons heavier are left out. The figures below failed a check, so they are only a guide, and aren't given as values.", "The plasma frequency is 2.32 eV along c, 0.34 normal to the bc plane and 0.10 along b, with a root mean square of 1.36. The root-mean-square velocity is 4.97 × 10⁵ m/s. On their own k-mesh, these sums have 0.084 states per eV and atom at the Fermi level.", "The resistivity times λ is 52.3 × 10⁻¹⁶ Ω m² along c, 1100 normal to the bc plane and 14000 along b, with a harmonic mean of 149. A product of over 999 isn't given as a value, since it is only rough, and the k-mesh's noise can make it far too low.", "These figures aren't settled: between the two densest k-meshes that were used, the lowest, the middle and the highest plasma frequency differ by 0.05, 0.04 and 0.29 eV, and their root mean square by 12%.", "A plasma frequency under 0.2 eV may be mostly the k-mesh's noise.", "These figures fail our check of the slopes at some points, where the interpolated ones are about 23% too shallow.", "The remaining notes are on the crystal's structure and ground state.", "The ground state's bands, in r²SCAN+rVV10, touch or overlap only slightly, and that functional can close a real gap."]}, "run_times": {"this_property": ["r²SCAN+rVV10 single point with band energies, 13 runs (12 atoms, 120 k-points): from 13 s (bands at 320 k-points) to 5.4 min (bands at 3,456 k-points) on 16 vCPUs, summing to 24 min.", "BoltzTraP2, band interpolation and Boltzmann transport, 4 runs (12 atoms): from 2 s (4 bands, 72 irreducible k-points) to 8 s (5 bands, 1,268 irreducible k-points) on 4 vCPUs (AMD EPYC), summing to 17 s.", "BoltzTraP2, band interpolation and Boltzmann transport, 2 runs (12 atoms, 5 bands): 28 s (3,581 irreducible k-points) and 4.5 min (10,368 irreducible k-points) on 32 vCPUs.", "Together these used 9.1 vCPU-hours."]}}